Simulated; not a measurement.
{"formula": "Na5CuO2Se", "space_group": "P4/mmm", "property": "refractive index and optical absorption", "method": {"name": "r²SCAN by independent particles, moved to HSE06's gap, without excitons, local fields, phonons or spin–orbit coupling", "program": "dft", "known_error": "In our tests on 54 crystals with direct gaps over 1.2 eV, it missed the refractive index measured below the gap by 3% on average, while Abbe numbers were about a quarter too high, and absorption near the edge was often only half the measured."}, "notes": ["The onsets share the error of HSE06's gap. In our tests on 80 compounds of Cu or Ag, HSE06 missed the measured gap by 0.35 eV on average, and was usually too narrow.", "The remaining notes are on the crystal's structure and ground state.", "r²SCAN puts Cu's and Ag's filled d levels too high, so such a compound's gap is typically 0.6 to 1.1 eV too narrow, and can close."], "structure": {"cell": {"a": 4.581, "c": 8.166}, "sites": [["Na", "1a", 0, 0, 0], ["Na", "4i", 0, 0.5, 0.2463], ["Cu", "1b", 0, 0, 0.5], ["O", "2g", 0, 0, 0.2816], ["Se", "1c", 0.5, 0.5, 0]], "relaxed_in": "r²SCAN", "starting_structure": "a calculated one, made by putting other elements into a structure from the Materials Project or the Crystallography Open Database and relaxing it with the learned potential PET-OMat"}, "values": {"refractive_index_at_long_wavelengths": 1.79, "electronic_permittivity": 3.22, "refractive_index_at_589_nm": 1.86, "refractive_index_at_589_nm_by_polarisation": {"across c": 1.86, "along c": 1.87}, "birefringence_at_long_wavelengths": 0.017, "birefringence_at_589_nm": 0.013, "abbe_number": 15, "onset_of_direct_absorption_at_1_per_μm_eV": 3.41, "onset_above_band_gap_eV": 0.5, "onset_of_direct_absorption_at_10_per_μm_eV": 4.51, "direct_absorption_at_589_nm_per_μm": 0, "efficiency_of_an_ideal_solar_cell_0.5_μm_thick_by_direct_absorption_percent": 1.6}, "ground_state": {"method": "r²SCAN", "program": "dft", "energy_above_hull_meV_per_atom": 0, "magnetic_order": "none"}, "notes_on_the_results": {"notes": ["Every transition is moved up by 1.13 eV, which makes the least direct gap 3.20 eV, as in HSE06. The band gap in HSE06 is 2.90 eV, and without phonons nothing is absorbed between the two.", "The transition across r²SCAN's least direct gap, at Γ, is forbidden or nearly so: its Kane energy 2|p|²/m is under 0.01 eV. The first transition at that point whose mean Kane energy is 1 eV or more lies 0.65 eV higher.", "The polarisations' onsets lie close together: their spread, from where one reaches 1 per μm to where all do, is 0.06 eV.", "Up to 10 eV, the mean ε₂, smoothed by 0.1 eV, has peaks of 5.4 at 4.9 eV, 3.2 at 6.2 eV and 4.3 at 7.4 eV.", "Sunlight (AM1.5G) offers 2.4 mA/cm² above the band gap of 2.90 eV, of which a film 500 nm thick on a mirror, with no reflection at its front, absorbs 0.7 by direct transitions. With only the radiative loss of a perfect absorber with that gap, a film's efficiency would be 1.6%. With so indirect a gap a real film also absorbs with a phonon's help, as silicon does, and could be far more efficient."]}, "run_times": {"this_property": ["HSE06 single point with band energies (9 atoms, 75 k-points, bands at 8 k-points): 11 s on 16 vCPUs (Intel Xeon).", "r²SCAN single point with independent-particle optics (9 atoms, 100 k-points, 50-point k-mesh for the optics, 80 bands, k·p interpolation between the k-points): 34 s on 4 vCPUs (Intel Xeon).", "r²SCAN single point with independent-particle optics (9 atoms, 100 k-points, 1 k-point for the optics, 15 empty bands): 11 s on 4 vCPUs (Intel Xeon).", "Together these used 5.9 vCPU-minutes."]}}